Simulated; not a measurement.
{"material": "amorphous Si₅₃Al₂₉Ca₁₃Ti₅ oxide", "family": "silicate glasses and oxynitrides", "design": {"base": "Si", "second": "Al", "second_percent": 29, "third": "Ti", "third_percent": 5, "fourth": "Ca", "fourth_percent": 13, "nitrogen": 0}, "nominal_atomic_percent": {"Al": 10.64, "Ca": 4.77, "O": 63.3, "Si": 19.45, "Ti": 1.83}, "method": "The learned potential PET-MAD-S 1.6 cooled 6 melts of about 98 atoms (starting temperature 3700 to 4400 K) at 81 to 96 K/ps, with its pressure corrected to DFT's, to 45% of their starting temperature, and then to 300 K in a few ps. r²SCAN+rVV10 then relaxed each glass's atoms and volume at 0 K. Springs kept the hot anions from pairing. So fast a quench leaves more disorder than a real glass has, and the composition may really crystallise or unmix. VASP then calculated the cells in r²SCAN+rVV10 at one k-point, without spin. A cell counts as relaxed if no force is over 0.15 eV/Å. A learned potential proposes how the ions follow a strain or a field, and directions in which it slides are pinned. That can leave one cell's modulus a fifth too high. The moduli are Voigt's averages, an upper bound. Neighbours are counted within 1.32 times the cation's usual distance to its three nearest anions, and their means are over the cations. The mean bond length averages each kind of bond's median. The formation energy is from the elements' crystals and molecules, whose runs had their own cutoff and k-meshes, with no correction. The electrons' responses are plain r²SCAN's. The spectrum is of independent electrons on a finer mesh, with the empty bands raised by HSE06's shift. Tauc's line is fitted where α is 30,000 to 200,000 per cm, and no gap is given where it ends well below the cells' lowest transitions. The index is at 633 nm, from ε∞ in a finite field, with that spectrum's dispersion.", "check_against_measurements": {"summary": "Against measurements on dense films and bulk glasses of oxides and oxynitrides, this method's mean error, and its root-mean-square error in a change, were: density 1% low and 5% (45 cases); Young's modulus 18% low and 21% (29 cases); index 1% high and 3% (34 cases); dielectric constant κ 3% low and 37% (76 cases); Tauc gap 13% low and 23% (31 cases, and 1 with no value). Over amorphous materials of all sorts, they were 1% high and 2% for 50 bond lengths, and 1% high and 13% for 53 coordination numbers. No formation energy or thermal conductivity was compared.", "properties": {"density": {"bar": "met", "least_change_taken_as_resolved": "12%"}, "Young's modulus": {"bar": "missed, with an error in a change of 21% (23% among films), against a bar of 11% and 64% for predicting no change", "least_change_taken_as_resolved": "26%"}, "refractive index": {"bar": "missed, with an error in a change of 4.1% among films, against a bar of 3.5% and 19% for predicting no change", "least_change_taken_as_resolved": "7%"}, "dielectric constant κ": {"bar": "missed, with an error in a change of 37% (45% among films), against a bar of 15% and 90% for predicting no change", "least_change_taken_as_resolved": "45%"}, "Tauc gap": {"bar": "missed, with an error in a change of 23%, against a bar of 9% and 39% for predicting no change", "least_change_taken_as_resolved": "26%"}, "mean bond length": {"bar": "missed, with an error in a change of 2.7% among films, against a bar of 2% and 22% for predicting no change", "least_change_taken_as_resolved": "4%"}, "mean coordination number": {"bar": "missed, with an error in a change of 13% (15% among films), against a bar of 10% and 69% for predicting no change", "least_change_taken_as_resolved": "17%"}}}, "density_g_per_cm3": {"mean": 2.669, "standard_error": 0.034, "cells": 6}, "youngs_modulus_gpa": {"mean": 80.486, "standard_error": 4.681, "cells": 6}, "refractive_index": {"mean": 1.601, "standard_error": 0.009, "cells": 4}, "static_dielectric_constant": {"mean": 6.624, "standard_error": 0.237, "cells": 4}, "tauc_gap_ev": {"mean": 4.141, "standard_error": 0.379, "cells": 4}, "mean_coordination": {"mean": 4.426, "standard_error": 0.034, "cells": 6}, "mean_bond_length_angstrom": {"mean": 1.842, "standard_error": 0.008, "cells": 6}, "formation_energy_ev_per_atom": {"mean": -3.106, "standard_error": 0.005, "cells": 6}, "reuss_lower_bound_on_youngs_modulus_gpa": 71.871, "neighbours": {"Al": {"O": {"number": 4.113, "median_distance_angstrom": 1.765}}, "Ca": {"O": {"number": 6.679, "median_distance_angstrom": 2.469}}, "O": {"Al": {"number": 0.684, "median_distance_angstrom": 1.765}, "Ca": {"number": 0.501, "median_distance_angstrom": 2.469}, "Si": {"number": 1.233, "median_distance_angstrom": 1.626}, "Ti": {"number": 0.145, "median_distance_angstrom": 1.883}}, "Si": {"O": {"number": 4.0, "median_distance_angstrom": 1.626}}, "Ti": {"O": {"number": 4.909, "median_distance_angstrom": 1.883}}}, "spectrum": {"note": "Near and below the gap it includes the defect states that so fast a quench leaves.", "photon_energy_ev": [3.1, 3.6, 4.1, 4.6, 5.1, 5.6, 6.1, 6.6, 7.1], "epsilon_2": [0.0, 0.0, 0.0, 0.006, 0.031, 0.179, 0.242, 0.443, 0.407]}, "notes_on_the_results": {"remarks": ["HSE06's highest filled and lowest empty levels at Γ, which may be a defect's, lie 4.75, 4.97, 4.64, 4.01 eV apart in the cells. It puts the six levels on each side of the gap 1.32 eV further apart, on average, than r²SCAN does.", "Tauc's line is fitted to the cells' mean r²SCAN spectrum of independent electrons, raised by that much, where α is 30,000 to 200,000 cm⁻¹. α first reaches 10,000 cm⁻¹ at 5.30 eV and 100,000 cm⁻¹ at 7.25 eV.", "The cells' own indices are 1.611, 1.612, 1.608, 1.572, and those cells' mean density is 2.680 g/cm³."]}, "run_times": ["melt and quench on the learned potential PET-MAD-S 1.6 (with VASP's single points, to correct its pressure), 6 runs (96 to 101 atoms): 7,523 to 9,959 s each on 4 vCPUs (AMD EPYC).", "r²SCAN+rVV10 relaxation in VASP, 6 runs (96 to 101 atoms): 307 to 896 s each on 16 vCPUs (AMD EPYC).", "r²SCAN response to a field in VASP, 4 runs (98 to 101 atoms): 1,435 to 2,311 s each on 16 vCPUs (AMD EPYC).", "r²SCAN+rVV10 force constants in VASP, 4 runs (98 to 101 atoms): 523 to 1,004 s each on 16 vCPUs (AMD EPYC, Intel Xeon).", "r²SCAN+rVV10 elastic constants in VASP, 6 runs (96 to 101 atoms): 723 to 2,056 s each on 16 vCPUs (AMD EPYC, Intel Xeon).", "HSE06 levels in VASP, 4 runs (98 to 101 atoms): 125 to 209 s each on 16 vCPUs (AMD EPYC, Intel Xeon).", "r²SCAN optical spectrum in VASP, 4 runs (98 to 101 atoms): 570 to 869 s each on 16 vCPUs (AMD EPYC, Intel Xeon).", "r²SCAN response to a field in VASP (again, by damped steps, as the Born charges had missed their sum rule), 2 runs (98 atoms): 1,581 to 3,052 s each on 16 vCPUs (AMD EPYC)."]}